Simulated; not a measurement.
{"material": "amorphous Zr₆₆Si₁₈W₁₆", "family": "amorphous metals", "design": {"base": "Zr", "second": "W", "second_percent": 16, "third": "Si", "third_percent": 18, "fourth": null, "fourth_percent": 0}, "nominal_atomic_percent": {"Si": 18.0, "W": 16.0, "Zr": 66.0}, "method": "The learned potential PET-MAD-S 1.6 cooled 6 melts of about 100 atoms (starting temperature 2600 to 3000 K) at 29 to 33 K/ps, with its pressure corrected to DFT's, to 45% of their starting temperature, and then to 300 K in a few ps. r²SCAN then relaxed each glass's atoms and volume at 0 K. So fast a quench leaves more disorder than a real glass has, and the composition may really crystallise or unmix. VASP then calculated the cells in r²SCAN at one k-point, without spin. A cell counts as relaxed if no force is over 0.15 eV/Å. For the moduli, our DFT code relaxed the atoms of each cell further, to a tolerance of 0.01 eV/Å, in r²SCAN at one k-point, at VASP's volume and with spin treated as in VASP. In the cells that gave moduli, atoms moved by up to 0.36 Å, so some of the moduli are of a slightly different structure from the other values'. Our DFT code then relaxed the atoms again under each of six strains, at ±1%. A cell gives no moduli if an atom then moves by over 0.15 Å. The cells that stay elastic may be stiffer than the others. One k-point is coarse for a metal, so a finer mesh could move the moduli either way. The moduli are Voigt's averages, an upper bound. Neighbours are counted within the mean of their solid-angle shells, and their means are over the atoms. The mean bond length averages each kind of bond's median. The formation energy is from the elements' crystals and molecules, whose runs had their own cutoff and k-meshes, with no correction.", "check_against_measurements": {"summary": "Against measurements on amorphous metals, this method's mean error, and its root-mean-square error in a change, were: density 3% high and 9% (31 cases); Young's modulus 9% low and 17% (58 cases, and 2 with no value). Over amorphous materials of all sorts, they were 1% high and 2% for 50 bond lengths, and 1% high and 13% for 53 coordination numbers. No formation energy or thermal conductivity was compared. Magnetisations were compared almost only for alloys rich in Fe, Co and Ni. The spins start parallel, so a dilute alloy can keep a moment here and really be no ferromagnet, as Co₄₅Y₅₅ did, with 0.12 T. Moduli for which DFT relaxed the atoms under strain, as here, weren't compared with measurements. In those that were, a learned potential proposed how the atoms shift, which relaxes them less fully, and so gives stiffer values. So this record's method is probably further below measured moduli, on average, than that comparison shows.", "properties": {"density": {"bar": "missed, with an error in a change of 9%, against a bar of 5.5% and 80% for predicting no change", "least_change_taken_as_resolved": "10%"}, "Young's modulus": {"bar": "unchecked", "least_change_taken_as_resolved": "22%"}}}, "caution": "Some of these results are doubtful; see the notes after them.", "density_g_per_cm3": {"mean": 7.728, "standard_error": 0.016, "cells": 6}, "youngs_modulus_gpa": {"mean": 98.945, "standard_error": 0.936, "cells": 5}, "mean_coordination": {"mean": 12.137, "standard_error": 0.042, "cells": 6}, "mean_bond_length_angstrom": {"mean": 3.072, "standard_error": 0.006, "cells": 6}, "formation_energy_ev_per_atom": {"mean": -0.183, "standard_error": 0.003, "cells": 6}, "reuss_lower_bound_on_youngs_modulus_gpa": 95.454, "neighbours": {"Si": {"Si": {"number": 0.333, "median_distance_angstrom": 2.937}, "W": {"number": 1.306, "median_distance_angstrom": 2.587}, "Zr": {"number": 7.889, "median_distance_angstrom": 2.829}}, "W": {"Si": {"number": 1.469, "median_distance_angstrom": 2.587}, "W": {"number": 1.792, "median_distance_angstrom": 2.708}, "Zr": {"number": 8.396, "median_distance_angstrom": 3.047}}, "Zr": {"Si": {"number": 2.152, "median_distance_angstrom": 2.829}, "W": {"number": 2.035, "median_distance_angstrom": 3.047}, "Zr": {"number": 8.778, "median_distance_angstrom": 3.262}}}, "notes_on_the_results": {"remarks": ["Cell 1 gave no elastic constants. An atom moved by over 0.15 Å under a strain of 1%, which doesn't count as elastic.", "For Si–Si, over half of the pairs counted lie more than 0.4 Å beyond the sum of their covalent radii, so the figures may take in near contacts as well as bonds."]}, "run_times": ["tight r²SCAN relaxation in our DFT code, 6 runs (100 atoms): 21 to 73 s each on 16 vCPUs (AMD EPYC, Intel Xeon).", "r²SCAN relaxations in our DFT code at a strain of each sign, 31 runs (100 atoms): 48 to 246 s each on 16 vCPUs (AMD EPYC, Intel Xeon)."]}